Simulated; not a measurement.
{"formula": "Ca2Ni4InSi3", "space_group": "P-4m2", "property": "optical response and colour of a metal", "method": {"name": "r²SCAN", "program": "dft", "known_error": "In our tests on 21 metals, its reflectance near 633 nm missed the measured one by 4 percentage points in the median, but by 19 to 28 in copper, TiN and AuAl₂, and in an earlier test by 38 in VN."}, "notes": ["The spectrum is that of independent particles, without local fields or spin–orbit coupling. The free electrons' damping isn't calculated, but taken as 0.1 eV. The transitions between bands are smeared by 0.1 eV, and their lifetimes, which would smooth peaks and dips, are left out.", "A reflectance is a flat surface's at normal incidence, and the colour is that of its mirror reflection in daylight. They and ε are means over polarisations. The film is free-standing and has that mean ε, and the sunlight is AM1.5G. The sphere is far smaller than the wavelength, and a value for a range is a mean over photon energy.", "The lowest plasmon is taken as the first energy at which ε₁ rises through zero with an ε₂ under 2, or under 5 if that zero is sharp. The strongest peak of energy loss can lie far higher. Over 8 eV ε₁ often grazes zero, so the plasmon can be many eV wide, and another zero could have counted. Its energy hasn't been tested against measurement."], "values": {"unscreened_plasma_energy_of_free_electrons_eV": 4.64, "least_unscreened_plasma_energy_over_polarisations_eV": 4.02, "polarisation_of_plasmon_and_onset": "across c", "lowest_plasmon_eV": 14.87, "interband_onset_eV": null, "reflectance_percent": {"450 nm": 48, "550 nm": 54, "633 nm": 57, "650 nm": 59}, "permittivity_at_633_nm": {"ε1": -5.8, "ε2": 11}, "interband_ε2": {"0.5 eV": 75, "0.75 eV": 52, "1 eV": 28, "1.25 eV": 23, "1.5 eV": 16, "2 eV": 11, "3 eV": 7.7, "5 eV": 6.6}, "plasmonic_quality_−ε1/ε2_at_633_nm": 0.52, "colour_CIELAB": {"L*": 79, "a*": -1, "b*": 5, "C*": 6}, "sunlight_absorbed_by_an_opaque_piece_percent": 36, "daylight_through_a_10_nm_film_percent": 35, "width_of_hyperbolic_range_eV": 0.0, "absorption_of_a_small_sphere_in_water_um2_per_um3": {"400 to 700 nm": 27, "700 to 1350 nm": 5.8}, "mean_interband_ε2_from_800_to_2500_nm": 36}, "structure": {"cell": {"a": 4.077, "c": 9.671}, "sites": [["Ca", "2g", 0, 0.5, 0.2386], ["Ni", "1a", 0, 0, 0], ["Ni", "1b", 0.5, 0.5, 0], ["Ni", "2g", 0, 0.5, 0.6499], ["In", "1c", 0.5, 0.5, 0.5], ["Si", "1d", 0, 0, 0.5], ["Si", "2g", 0, 0.5, 0.8855]], "relaxed_in": "r²SCAN", "starting_structure": "a guess, made by putting other elements into a known structure and scaling its cell"}, "ground_state": {"method": "r²SCAN", "program": "dft", "energy_above_hull_meV_per_atom": 108, "magnetic_order": "none"}, "notes_on_the_results": {"notes": ["The free electrons' plasma energy is 4.64 eV (4.9 across c and 4.0 along c). The plasmon is given for light polarised across c, where the crystal conducts best. That polarisation's ε₁ first rises through zero at 3.69 eV, but with an ε₂ of 6.6 that is too damped to count as a plasmon. The lowest zero that is sharp, or has little loss, is the plasmon at 14.87 eV.", "For light polarised across c, the ε₂ of the transitions between bands is already over 1 at 0.3 eV, the lowest energy that is looked at, so no onset is given. A clear window, in which it stays under 1 just above the plasmon, is looked for only where the plasmon lies under 5 eV.", "At 633 nm, by axis, ε is −3.1 + 12i across c and −11 + 10i along c. Depending on the polarisation, it reflects 51% across c and 70% along c, a contrast of 19 points.", "The absorption of a small sphere of it in water has no strong, clear peak between 0.5 and 5 eV, but rises to 63 μm² per μm³ by 5 eV. The sphere's plasmon needs ε₁ near −3.5 and a small ε₂.", "From 5.82 eV to 6.60 eV, ε₁ is negative for one polarisation and positive for another, and that is the widest of several such stretches. But to count as hyperbolic it has to be larger in size than ε₂ in both, and no such range is 0.05 eV wide. Within that stretch it comes nearest at 6.49 eV, where ε is −1.1 + 5.9i across c and 1.3 + 7.2i along c."]}, "run_times": {"this_property": ["r²SCAN single point with independent-particle optics (10 atoms, 384 k-points, 192-point k-mesh for the optics, 142 bands, k·p interpolation between the k-points): 93 s on 4 vCPUs (AMD EPYC)."]}}